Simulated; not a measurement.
{"title": "HF breaking the Si–O back bond of (*NH)₂(*O)Si(OH), with a neighbouring group of the surface as the proton's relay, on amorphous Si₂N₂O with 1.7 NH₂, 3.4 OH and 3.4 NH per nm², at site 1", "sort": "cleavage of a back bond", "process": "chemical etching, by neutral molecules or atoms in a vacuum, with no ions, light or solvent", "equation": "(*NH)₂(*O)Si(OH) + HF(g) → (*NH)₂SiF(OH) + *OH", "notation": "A star marks an atom that is bound to the rest of the solid, a dot a dangling bond, and (g) one molecule or atom in the gas.", "surface": "amorphous Si₂N₂O with 1.7 NH₂, 3.4 OH and 3.4 NH per nm². The values are those of this slab's site 1 alone, and a glass's other sites can differ widely, even with the same formula.", "molecules": ["HF, hydrogen fluoride"], "series": [{"series": "A molecule breaks one of a surface atom's bonds (the proton's relay: a group of the surface; the surface: amorphous Si₂N₂O with 1.7 NH₂, 3.4 OH and 3.4 NH per nm²; the site: 1; the bond: to *O (a back bond); the atom's end groups: (OH); the atom's bonds to the solid: 3)", "what_changes": "the etchant", "here": "HF"}, {"series": "A molecule breaks one of a surface atom's bonds (the etchant: HF; the surface: amorphous Si₂N₂O with 1.7 NH₂, 3.4 OH and 3.4 NH per nm²; the site: 1; the bond: to *O (a back bond); the atom's end groups: (OH); the atom's bonds to the solid: 3)", "what_changes": "the proton's relay", "here": "a group of the surface"}, {"series": "A molecule breaks one of a surface atom's bonds (the etchant: HF; the proton's relay: a group of the surface; the surface: amorphous Si₂N₂O with 1.7 NH₂, 3.4 OH and 3.4 NH per nm²; the site: 1; the atom's end groups: (OH); the atom's bonds to the solid: 3; the kind of bond: one to the solid)", "what_changes": "the bond", "here": "to *O (a back bond)"}, {"series": "A molecule breaks one of a surface atom's bonds (the etchant: HF; the proton's relay: a group of the surface; the surface: amorphous Si₂N₂O with 1.7 NH₂, 3.4 OH and 3.4 NH per nm²; the site: 1; the bond: to *O (a back bond); the atom's bonds to the solid: 3)", "what_changes": "the atom's end groups", "here": "(OH)"}, {"series": "A molecule breaks one of a surface atom's bonds (the etchant: HF; the proton's relay: a group of the surface; the atom's end groups: (OH); the atom's bonds to the solid: 3; the kind of bond: one to the solid)", "what_changes": "the surface and its site, and where an atom has unlike bonds the one that breaks", "here": "amorphous Si₂N₂O with 1.7 NH₂, 3.4 OH and 3.4 NH per nm²; site 1; (*NH)₂(*O)Si(OH); bond to *O (a back bond)"}], "method": {"slab": "The slab was cut from a glass that learned NEP potentials quenched from the melt, and that r²SCAN+rVV10 relaxed to zero stress. Its lower part is held, and the cut bonds there are capped with H. The learned PET-MAD-S 1.6 annealed both the glass and the slab's top, and r²SCAN+rVV10 then chose among several forms. For this record DFT relaxed all but the 43 held atoms of the slab's 115 (Si₃₅N₃₈H₂₄O₁₈), in a periodic cell of 10.92 by 10.79 Å at 90° (1.18 nm²) that is 25 Å high. The cell's sides and the held atoms' places were set beforehand, with our DFT code, another plane-wave PAW code.", "dft": "Plane-wave PAW DFT in VASP 6.6.1, with a cutoff of 500 eV, the Γ point alone, Gaussian smearing of 0.01 eV and a dipole correction. Each gas is one molecule in a box, at the same cutoff. The PAW datasets are VASP's F_GW_new, H_GW, N_GW_new, O_GW_new and Si, whose projectors are applied in real space on slabs. Structures were converged on r²SCAN+rVV10's own forces, to 0.03 eV/Å unless a doubt says otherwise, by our optimiser, in which a learned potential only chooses the next point. Each energy is then a single point from a fresh start, with its total moment held at a whole number. Where a closed shell on a slab had orbitals that polarise easily, or a narrow gap, a start with opposed moments was tried too, and a triplet if that won, if the gap was narrow or, in r²SCAN+rVV10, if one atom had filled and empty levels close together. A molecule with a small gap was tried at other total moments. Other methods began from r²SCAN+rVV10's moments, and on a slab kept an open shell's total. The lowest state is given, and that search can miss a lower one. The values in HSE06-D3(BJ), rev-vdW-DF2 and RPBE are such single points on r²SCAN+rVV10's structures, and not those methods' own minima or saddles. RPBE has no dispersion term, so can put a state that dispersion binds, as it does a large adsorbed molecule, far too high. Short launches in RPBE start each run, seed its spins, and print the charges of r²SCAN+rVV10's orbitals, which they then hold still. Their energies and forces, of which VASP can warn, aren't used. HSE06's exact exchange is on VASP's coarser grid (PRECFOCK = Fast), which by an estimate puts about 1% of such cases off by 0.02 to 0.05 eV, or over 10% of a small value.", "search": "Paths were searched with the potential PET-MAD (PET-MAD-S 1.6, learned from r²SCAN without spin), with D3(BJ) added. From 1 choice of reacting atoms it relaxed 151 poses with the bonds half made, tried to climb from 1 of them to saddles, and drove the bonds from 42 other starts, and found 1 path. One of the lowest paths was then tried in DFT. Each saddle has a negative curvature in DFT, and was followed down on both sides. A lower path, or another reaction altogether, may exist. Any barrier between the gas and the path's start wasn't searched for in DFT. Beside those counts, a second search from 21 new starts, with another learned potential, offered DFT no further path. The lowest product was also sought by a second search, from new starts. Paths were only sought at the bonds that have a relay nearby, but products at any of the site's like bonds. Adsorbed forms were then sought again, by 113 relaxations on PET-MAD, this time also keeping those in which a proton passes to a base. Some began on the nearby NH₂ groups, which was only tried for hydrogen halides. DFT relaxed 1 of the new forms, which gave the adsorbed complex.", "zero_point_terms": "They are harmonic, from the vibrations of 15 atoms at and around the reacting bonds, with all the others held. DFT's are from central differences of 0.03 Å, which soften the turning of an X–H, so that a free H₂'s or HF's reads up to about 200i cm⁻¹. "}, "known_errors": ["Where 17 saddles from the same search were set against experiments, mostly for small molecules on silicon and metals, r²SCAN+rVV10's energy from the gas was off by 0.38 eV on average (70% of their mean size), and too low in 16. Against seven measured activation energies of eliminations from silanes, halodisilanes and germanes in the gas, r²SCAN+rVV10 with zero-point terms was off by 0.18 eV on average (8%), and missed our mark on the changes between like reactions (0.28 eV off, or about 100% of their mean size). On those molecules ωB97M-V (7%) and CCSD(T) (5%) met our marks. The highest step of one atom's removal didn't predict the measured activation energies of eight whole etches of Si and SiO₂, and missed our mark. Three of those, all by halogens or their atoms, had a stage for which no path to a stable product was found, and the other five were off by 0.8 eV on average (about 80%). These checks, and any counts of repeated searches, are from calculations in our DFT code, another code. The quickest 26 of 28 steps that were searched afresh in both codes had the same sort of outcome, though in one a search found only a part of the path. Their r²SCAN+rVV10 barriers and other energies differed by a mean 0.018 eV (under 2%), and by at most 0.05 eV but for two reaction energies (0.13 and 0.28 eV), whose searches probably found different products. The other 2 weren't compared.", "In a random 44 steps with a whole barrier, a harder search from another seed moved that by a mean 0.04 eV (3%), and lowered no highest saddle by over 0.05 eV, but in two it found only a barrier 0.3 or 0.5 eV (5 or 48%) higher. Of eight with a partial or stray path, it lowered one by 1.05 eV (75% of those barriers' mean). Of 11 with no barrier, it gave a saddle in one. ", "Energies are electronic ones, extrapolated to no smearing, with no zero-point, thermal or entropy terms and no spin–orbit coupling. They hold for this slab and coverage, and the slab's size wasn't varied for this case.", "A lower adsorbed form may still lie nearby. "], "doubts": ["This is one patch of 1.2 nm² of one glass, whose sites differ from each other and from other patches'. Its top has tetrahedra that share an edge, which may be unusually reactive.", "Some of these results are doubtful; see the notes after them."], "reacting_bonds": {"mechanism_searched": "The reacting Si atom gains F, and the O atom from which it parts gains H. The proton goes by way of a neighbouring group of the surface, which takes it and gives up one of its own.", "site_and_mechanism": "by a relay", "bonds_to_form": ["Si82–F116", "N79–H117", "O69–H98"], "bonds_to_break": ["F116–H117", "N79–H98", "Si82–O69"]}, "outcome": "One saddle was found on the path. ", "values": [{"quantity": "barrier, for a later part of the step", "definition": "The energy of the saddle less that of the adsorbed complex. The path itself starts 1.11 eV above the latter, and no barrier between those two was calculated.", "eV": {"r²SCAN+rVV10": 2.56, "HSE06-D3(BJ)": 2.75, "rev-vdW-DF2": 2.31, "RPBE": 2.5}, "agreement": "The slab's 3 methods with dispersion span 0.44 eV, or 17% of r²SCAN+rVV10's value.", "zero_point_term_to_add_eV": {"r²SCAN+rVV10": -0.08}}, {"quantity": "saddle's energy from the gas, for a later part of the step", "definition": "The energy of the saddle less that of the reactants apart. It's negative where the saddle lies below the gas's level.", "eV": {"r²SCAN+rVV10": 1.69, "HSE06-D3(BJ)": 1.96, "rev-vdW-DF2": 1.49, "RPBE": 2.03}, "agreement": "The slab's 3 methods with dispersion agree on the sign, and span 0.47 eV, or 28% of r²SCAN+rVV10's value. RPBE, without dispersion, has the same sign as r²SCAN+rVV10.", "zero_point_term_to_add_eV": {"r²SCAN+rVV10": -0.03}}, {"quantity": "reverse barrier, for a part of the step", "definition": "The energy of the saddle less that of the path's end.", "eV": {"r²SCAN+rVV10": 2.25, "HSE06-D3(BJ)": 2.37, "rev-vdW-DF2": 1.94, "RPBE": 2.31}, "agreement": "The slab's 3 methods with dispersion span 0.43 eV, or 19% of r²SCAN+rVV10's value.", "zero_point_term_to_add_eV": {"r²SCAN+rVV10": -0.1}}, {"quantity": "adsorption energy", "definition": "The energy of the adsorbed complex less that of the reactants apart. It's negative where the gas binds, before it reacts. Only places near the reacting sites were searched.", "eV": {"r²SCAN+rVV10": -0.87, "HSE06-D3(BJ)": -0.8, "rev-vdW-DF2": -0.81, "RPBE": -0.48}, "agreement": "The slab's 3 methods with dispersion agree on the sign, and span 0.07 eV, or 8% of r²SCAN+rVV10's value. RPBE, without dispersion, has the same sign as r²SCAN+rVV10.", "zero_point_term_to_add_eV": {"r²SCAN+rVV10": 0.05}}, {"quantity": "reaction energy", "definition": "The energy of the path's end less that of the reactants apart. It's negative where the step releases energy. The product is the minimum in which this path ends, and may not be the lowest.", "eV": {"r²SCAN+rVV10": -0.56, "HSE06-D3(BJ)": -0.41, "rev-vdW-DF2": -0.45, "RPBE": -0.28}, "agreement": "The slab's 3 methods with dispersion agree on the sign, and span 0.15 eV, or 27% of r²SCAN+rVV10's value. RPBE, without dispersion, has the same sign as r²SCAN+rVV10.", "zero_point_term_to_add_eV": {"r²SCAN+rVV10": 0.07}}, {"quantity": "reaction energy to the lowest product found", "definition": "The same equation's energy, to the lowest product of a separate search over sites and conformers, which a learned potential proposed and DFT relaxed. No path to that product was calculated. This case's series take this value. Its route or site: by a relay. In it O69 is bonded to H98 and Si64; N79 is bonded to H117, Si62 and Si75; Si82 is bonded to F116, O111, N81 and N85; H98 is bonded to O69; F116 is bonded to Si82; H117 is bonded to N79.", "eV": {"r²SCAN+rVV10": -0.85, "HSE06-D3(BJ)": -0.71, "rev-vdW-DF2": -0.73, "RPBE": -0.52}, "agreement": "The slab's 3 methods with dispersion agree on the sign, and span 0.14 eV, or 16% of r²SCAN+rVV10's value. RPBE, without dispersion, has the same sign as r²SCAN+rVV10."}], "notes": ["No rate is given, since the barrier or the vibrations that were calculated don't support one."], "states": {"about": "All of these are r²SCAN+rVV10's, unless a key names another method. An atom's number is its place in the cell, and a bonded neighbour is any atom within about 1.3 times the sum of the covalent radii, which at a saddle can be a mere contact. Energies count from the surface before the step, with any arriving gas far away. An imaginary wavenumber is from DFT's curvature along a direction that the optimiser's model gave, so its size is roughly a lower limit. Stiff vibrations are the harmonic ones above 1300 cm⁻¹, of the atoms around the reacting bonds alone. A slab's gap and edges are those of the whole thin slab at its k-points, surface states and underside included, so they aren't the material's own. Where a molecule has no bound empty level, its LUMO is a state of its box. The dipole is the whole cell's, and is positive where its positive end is on top. Bader's charges are from VASP's smooth valence density, in basins that critic2 found, and in tests lay up to 0.23 e from those of our DFT code (about 6% of Si's, and 10% of H's). ", "in_order": [{"state": "the surface before the step", "is": "a minimum", "lengths_Å": {"O69–H98": 3.13, "N79–H98": 1.02, "Si82–O69": 1.66}, "stiff_vibrations_per_cm": [3402, 3524, 3574, 3582], "bonded_neighbours_Å": {"O69": "Si64 1.61, Si82 1.66", "N79": "H98 1.02, Si75 1.69, Si62 1.69", "Si82": "O111 1.62, O69 1.66, N85 1.70, N81 1.73", "H98": "N79 1.02"}, "bader_charges_e": {"O69": -1.64, "N79": -2.05, "Si82": 3.17, "H98": 0.5}, "gap_eV": {"r²SCAN+rVV10": 4.44, "HSE06-D3(BJ)": 5.19}, "band_edges_from_the_vacuum_eV": {"r²SCAN+rVV10": {"highest_filled": -5.58, "lowest_empty": -1.14}, "HSE06-D3(BJ)": {"highest_filled": -6.25, "lowest_empty": -1.06}}, "dipole_e_Å": -0.11, "angles_deg": {"Si82–O69–Si64": 122}}, {"state": "the arriving gas", "is": "a molecule of HF", "lengths_Å": {"F116–H117": 0.92}, "stiff_vibrations_per_cm": [4055], "bonded_neighbours_Å": {"F116": "H117 0.92", "H117": "F116 0.92"}, "bader_charges_e": {"F116": -0.77, "H117": 0.77}, "homo_lumo_gap_eV": {"r²SCAN+rVV10": 9.72, "HSE06-D3(BJ)": 10.73}}, {"state": "the adsorbed complex", "is": "a minimum off the path, the lowest that was found with the gas whole, which may lie at another site", "energy_eV": -0.87, "lengths_Å": {"F116–H117": 1.04, "H117–N106": 1.43, "F116–H110": 1.67}, "stiff_vibrations_per_cm": [1919, 3385, 3519, 3586, 3624], "bonded_neighbours_Å": {"N106": "H108 1.02, H107 1.02, Si76 1.75", "H110": "O109 0.98", "F116": "H117 1.04", "H117": "F116 1.04"}, "bader_charges_e": {"N106": -1.6, "H110": 0.71, "F116": -0.81, "H117": 0.69, "sum over the atoms from the gas": -0.12}, "gap_eV": {"r²SCAN+rVV10": 4.46, "HSE06-D3(BJ)": 5.26}, "dipole_e_Å": -0.29}, {"state": "the path's start", "is": "a minimum", "energy_eV": 0.24, "lengths_Å": {"Si82–F116": 1.78, "N79–H117": 1.02, "O69–H98": 2.87, "F116–H117": 3.53, "N79–H98": 1.04, "Si82–O69": 1.71}}, {"state": "the saddle", "is": "a saddle", "energy_eV": 1.69, "lengths_Å": {"Si82–F116": 1.74, "N79–H117": 1.02, "O69–H98": 1.3, "F116–H117": 2.35, "N79–H98": 1.49, "Si82–O69": 1.87}, "angles_deg": {"H117–F116–Si82": 89, "O69–Si82–F116": 83, "F116–H117–N79": 118, "H98–N79–H117": 91, "N79–H98–O69": 164, "Si82–O69–H98": 102}, "imaginary_wavenumber_per_cm": 1556, "stiff_vibrations_per_cm": [1492, 3370, 3559, 3602, 3835], "bonded_neighbours_Å": {"O69": "Si64 1.69, Si82 1.87", "N79": "H117 1.02, Si75 1.77, Si62 1.78", "Si82": "O111 1.67, O69 1.87, N85 1.72, N81 1.82, F116 1.74", "H98": "none", "F116": "Si82 1.74", "H117": "N79 1.02"}, "bader_charges_e": {"O69": -1.54, "N79": -1.92, "Si82": 3.19, "H98": 0.59, "F116": -0.88, "H117": 0.5, "sum over the atoms from the gas": -0.38}, "gap_eV": {"r²SCAN+rVV10": 4.31, "HSE06-D3(BJ)": 5.13}, "dipole_e_Å": -0.16}, {"state": "the path's end", "is": "a minimum", "energy_eV": -0.56, "lengths_Å": {"Si82–F116": 1.6, "N79–H117": 1.02, "O69–H98": 0.97, "F116–H117": 3.95, "N79–H98": 3.12, "Si82–O69": 3.15}, "stiff_vibrations_per_cm": [3456, 3475, 3518, 3701, 3843], "bonded_neighbours_Å": {"O69": "H98 0.97, Si64 1.62", "N79": "H117 1.02, Si62 1.70, Si75 1.70", "Si82": "F116 1.60, O111 1.64, N81 1.70, N85 1.70", "H98": "O69 0.97", "F116": "Si82 1.60", "H117": "N79 1.02"}, "bader_charges_e": {"O69": -1.47, "N79": -2.03, "Si82": 3.19, "H98": 0.66, "F116": -0.86, "H117": 0.48, "sum over the atoms from the gas": -0.38}, "gap_eV": {"r²SCAN+rVV10": 4.45, "HSE06-D3(BJ)": 5.21}, "dipole_e_Å": -0.08}]}, "structures": {"about": "Positions in Å of the reacting groups and the atoms that hold them, with the vacuum along +z. The minima and saddles are r²SCAN+rVV10's. The slab is periodic in its plane, so two bonded atoms may be printed a cell apart.", "the path's start": "Si62 3.93 9.02 13.60; Si64 3.65 3.39 13.58; O69 3.13 4.82 14.06; Si75 6.53 8.08 14.67; N79 4.74 8.13 14.97; N81 0.73 4.65 15.15; Si82 2.50 5.02 15.63; N85 2.34 6.75 15.79; H98 4.29 7.21 15.16; O111 2.28 3.90 16.85; F116 4.18 5.17 16.21; H117 4.56 8.66 15.83", "the saddle": "Si62 3.91 8.94 13.58; Si64 3.78 3.49 13.66; O69 3.52 5.06 14.19; Si75 6.33 7.89 14.61; N79 4.59 7.58 14.51; N81 0.97 4.63 15.03; Si82 2.54 5.15 15.79; N85 2.19 6.84 15.89; H98 4.14 6.20 14.19; O111 2.30 3.95 16.91; F116 4.11 5.41 16.48; H117 4.17 7.52 15.44", "the path's end": "Si62 3.97 8.99 13.68; Si64 3.72 3.41 13.61; O69 3.43 4.97 13.90; Si75 6.44 8.10 14.71; N79 4.75 8.19 14.95; N81 0.39 4.57 15.24; Si82 1.50 5.16 16.38; N85 2.18 6.64 15.90; H98 4.07 5.54 13.45; O111 0.79 5.37 17.84; F116 2.61 4.04 16.66; H117 4.27 7.39 15.35"}, "notes_on_the_results": {"doubts": ["The path's start lies 1.11 eV above the adsorbed complex. No path up to it was converged, so a higher saddle may lie there.", "At the path's start F116–H117 parted already. No saddle was located for that, and one may lie higher."]}, "run_times": ["search for the lowest product with the learned potential PET-MAD and D3(BJ), 2 runs (117 atoms): 593 to 790 s each on 16 vCPUs (AMD EPYC).", "search for the step's paths with the learned potential PET-MAD and D3(BJ) (117 atoms): 8,434 s on 16 vCPUs (AMD EPYC).", "starts for a second search with the learned potential PET-MAD and D3(BJ) (117 atoms): 419 s on 8 vCPUs (AMD EPYC).", "searches for saddles and their ends with a learned potential, and not DFT (117 atoms): 276 s on one shared H100.", "r²SCAN+rVV10 relaxation in VASP, with the learned potential PET-MAD choosing the steps, 13 runs (115 to 117 atoms): 175 to 793 s each on 32 vCPUs (AMD EPYC, Intel Xeon).", "r²SCAN+rVV10 single point in VASP, after a rough start in RPBE, 15 runs (115 to 117 atoms): 173 to 1,452 s each on 32 vCPUs (AMD EPYC, Intel Xeon).", "r²SCAN+rVV10 relaxation of a molecule in VASP, with the learned potential PET-MAD choosing the steps (2 atoms): 112 s on 8 vCPUs (AMD EPYC).", "r²SCAN+rVV10 single point of a molecule in VASP, after a rough start in RPBE (2 atoms): 94 s on 8 vCPUs (AMD EPYC).", "r²SCAN+rVV10 search for saddles and their ends in VASP, with the learned potential PET-MAD choosing the steps (117 atoms): 2,062 s on 32 vCPUs (AMD EPYC).", "first guesses at the step's saddles with the learned potential PET-MAD and D3(BJ) (117 atoms): 489 s on 16 vCPUs (AMD EPYC).", "relaxations with a learned potential, and not DFT (117 atoms): 68 s on one shared H100.", "checks of the proposed structures with the learned potential PET-MAD and D3(BJ) (117 atoms): 30 s on 8 vCPUs (AMD EPYC).", "rev-vdW-DF2 single point in VASP, after a rough start in RPBE, 6 runs (115 to 117 atoms): 117 to 201 s each on 16 vCPUs (AMD EPYC, Intel Xeon).", "RPBE single point in VASP, after a rough start in RPBE, 6 runs (115 to 117 atoms): 131 to 177 s each on 16 vCPUs (AMD EPYC, Intel Xeon).", "HSE06-D3(BJ) single point in VASP, after a rough start in RPBE, 6 runs (115 to 117 atoms): 270 to 351 s each on 32 vCPUs (AMD EPYC, Intel Xeon).", "rev-vdW-DF2 single point of a molecule in VASP, after a rough start in RPBE (2 atoms): 34 s on 8 vCPUs (AMD EPYC).", "RPBE single point of a molecule in VASP, after a rough start in RPBE (2 atoms): 20 s on 8 vCPUs (AMD EPYC).", "HSE06-D3(BJ) single point of a molecule in VASP, after a rough start in RPBE (2 atoms): 30 s on 8 vCPUs (AMD EPYC).", "r²SCAN+rVV10 force constants by finite differences in VASP, 5 runs (115 to 117 atoms): 4,934 to 6,829 s each on 32 vCPUs (AMD EPYC, Intel Xeon).", "r²SCAN+rVV10 force constants by finite differences in VASP (2 atoms): 263 s on 8 vCPUs (AMD EPYC).", "search for adsorbed complexes with the learned potential PET-MAD and D3(BJ) (117 atoms): 889 s on 16 vCPUs (Intel Xeon)."]}